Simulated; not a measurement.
{"step": "AlH(CH3)Cl* → AlH(CH3)* + Cl*", "face": "Al₃Ti(110)", "about": "Part of a network of reactions for the thermal atomic layer deposition of Al3Ti on itself. The slab was cut from the crystal at rev-vdW-DF2's lattice (a = 3.833, c = 8.610 Å), and is 8.1 Å thick, with its lowest 57% of atoms held and Al outermost. In rev-vdW-DF2 it had the lowest surface energy of 23 endings of 9 low-index faces that aren't polar, each in its smallest cell, at chemical potentials midway between those of the film's equilibria with its two neighbouring solids. In rev-vdW-DF2's tests of this slab with Cl, CO and an adatom, a finer k-mesh than the energies' moved an energy of adsorption by up to 0.03 eV (1.9%), a wider cell (where the site was the same) by 0.007 eV (0.5%), and more held layers by 0.07 eV (4.5%), where the percentages are of those energies' mean size.", "method": "Plane-wave PAW DFT in our DFT code. rev-vdW-DF2 made the structures and vibrations, from starts that learned potentials proposed, and r²SCAN+rVV10, optB88-vdW and RPBE are single points on those structures. optB88-vdW is close kin to rev-vdW-DF2, so their agreement shows little, and RPBE has no dispersion, so it binds large fragments too weakly. A star marks what is adsorbed. Each fragment is alone in its cell on a clean face, where a film that grows is crowded and rough. Energies are electronic, with no zero-point energy unless they say so. The slab is Al66Ti18, with its lowest 48 atoms held, in a cell of 1.40 nm² by 25 Å, with a dipole correction. Its k-mesh is 2×2 shifted for structures and 3×3 shifted for energies, which are extrapolated from a Gaussian smearing of 0.2 eV. Each energy had a search for lower electronic states. rev-vdW-DF2's also tested for a magnet, and the other methods have spin only where it found one. Wavenumbers are with the slab held still, so by the reduced mass the stretch of a bond to one of its atoms is too low, by up to about half where that atom is much the lighter. Reactants and products are each at their lowest found, and apart, from runs that aren't among those timed here. Free molecules and solids were relaxed in rev-vdW-DF2 too, in cells and meshes of their own, and each method has one cutoff for them and the slab. Atoms count as bonded within 1.22 times the sum of their covalent radii plus 0.1 Å, and hollows of different stacking aren't told apart.", "search": "The learned potential PET-MAD began 18 scans and 40 guesses with the bonds half made, and refined the lowest, which it also tried at 24 other places. Another learned potential climbed from 32 copies of the lowest tops. DFT tried 3 of the lowest paths, and a lower one may exist. Moves between sites and conformers are taken to be faster than the step. One calculator jumped between all these structures, which is the likely cause of any warning on its trajectory's energy.", "known_errors": ["Against 15 barriers of small molecules on Ru, Rh, Ir and NiAl, derived from measurements (three are those of functionals that match molecular beams, one of them RPBE), the mean absolute error was 0.41 eV (46% of the mean size) in rev-vdW-DF2, 0.50 (55%) in r²SCAN+rVV10, 0.35 (39%) in optB88-vdW and 0.16 (18%) in RPBE. On average rev-vdW-DF2 put the 7 from the gas 0.56 eV (77%) too low, the 5 splittings on the surface 0.29 eV (31%) too low and the 3 recombinations 0.28 eV (22%) too high. In rev-vdW-DF2, 29 differences between them of over 0.2 eV (0.87 on average) were 58% off, and 86% had the right sign. So rev-vdW-DF2 missed our pass mark (0.2 eV and 25%, with differences under 50% off and 85% right in sign). RPBE met it. Trends between faces are barely tested. No measured case had a halogen, a precursor or a large ligand, or was on Mo or a silicide.", "In all 26 whole reactions that were checked against tabulated enthalpies (of metal halides, carbonyls and RuO₄), all four methods put the way from the gaseous precursor to the film too far uphill, by a mean 1.6 to 1.9 eV a molecule (47% to 57% of the mean size). Their spread doesn't show this error, and how it's shared among the steps is unknown.", "A random 162 steps were searched again on PET-MAD alone, about three times as hard and from another seed. In rev-vdW-DF2 its top was over 0.1 eV lower (about 14% of a typical barrier) in 24, and that much higher in 11. Only 10 of the lower ones were converged saddles that lead to the products, and those were at most 0.5 eV lower.", "As a test of the program alone, VASP made r²SCAN+rVV10 single points on the same structures for 1099 steps of smaller fragments without spin. Its barriers differed from our DFT code's by a mean 0.004 eV (0.6% of their mean size), and by at most 0.03."], "outcome": "The top is a saddle that was converged on DFT's forces, with a negative curvature along its mode. DFT relaxations from its two sides gave the structures before and after it. Those could stop at 0.05 eV/Å, so either may be a shelf and no true minimum.", "top_above_the_reactants_eV": {"rev-vdW-DF2": 0.21, "r²SCAN+rVV10": 0.25, "optB88-vdW": 0.22, "RPBE": 0.2, "range": "0.05 eV, 23% of their mean size (0.04 eV without RPBE)"}, "top_above_the_free_molecule_eV": {"rev-vdW-DF2": -1.58, "r²SCAN+rVV10": -1.72, "optB88-vdW": -1.53, "RPBE": -0.93, "range": "0.79 eV, 55% of their mean size (0.19 eV without RPBE)", "signs": "agree"}, "reaction_energy_eV": {"rev-vdW-DF2": 0.22, "r²SCAN+rVV10": 0.23, "optB88-vdW": 0.23, "RPBE": 0.15, "range": "0.08 eV, 39% of their mean size (0.01 eV without RPBE)", "signs": "agree"}, "rates": {"about": "By transition-state theory, at kT/h over the highest in free energy of the top and the two sides, with no tunnelling, diffusion or count of equivalent paths. Where two fragments meet, a constant is per site, and is to be multiplied by both coverages. The adsorbate's atoms vibrate harmonically on a rigid slab, with imaginary modes and those under 50 cm⁻¹ raised to that, which understates the entropy of what is loosely bound.", "°C": [200, 300, 400], "forward": {"rev-vdW-DF2_zero_point_change_to_the_top_eV": -0.01, "rev-vdW-DF2_prefactor_over_the_top_at_300_°C_per_s": "5.9e+12", "log10_rate_constant_per_s": {"rev-vdW-DF2": [10.6, 11.0, 11.3], "r²SCAN+rVV10": [10.3, 10.7, 11.0], "optB88-vdW": [10.5, 10.9, 11.2], "RPBE": [10.7, 11.1, 11.4], "range": [0.4, 0.4, 0.4], "range_without_RPBE": [0.3, 0.3, 0.3]}}, "backward": {"rev-vdW-DF2_zero_point_change_to_the_top_eV": 0.0, "rev-vdW-DF2_prefactor_over_the_top_at_300_°C_per_s": "2.6e+12", "log10_rate_constant_per_s": {"rev-vdW-DF2": [12.5, 12.5, 12.5], "r²SCAN+rVV10": [12.2, 12.3, 12.3], "optB88-vdW": [12.6, 12.6, 12.5], "RPBE": [11.9, 12.0, 12.1], "range": [0.7, 0.6, 0.4], "range_without_RPBE": [0.4, 0.3, 0.2]}}, "from_the_gas": {"about": "Of an ideal gas that is trapped at every collision, and then either leaves or takes this step, on 15 sites a nm².", "collisions_per_site_and_s_at_10_Pa": [9100.0, 8300.0, 7600.0], "log10_chance_per_collision": {"rev-vdW-DF2": [0.0, 0.0, 0.0], "r²SCAN+rVV10": [0.0, 0.0, 0.0], "optB88-vdW": [0.0, 0.0, 0.0], "RPBE": [0.0, 0.0, 0.0], "range": [0.0, 0.0, 0.0], "range_without_RPBE": [0.0, 0.0, 0.0]}}}, "in_rev-vdW-DF2": {"apart": {"AlH(CH3)Cl*": "Al to 4 Al and 1 Ti; Cl to 1 Al; H to 1 Al", "AlH(CH3)*": "Al to 3 Al and 1 Ti; H to 1 Al", "Cl*": "Cl to 2 Al"}, "along_the_path": {"before": {"eV_against_the_top_on_the_structures_mesh": -0.21, "parting_Al1–Cl6_Å": 2.38, "bonded": "Al to 4 Al and 1 Ti; Cl to 1 Al; H to 1 Al"}, "top": {"eV_against_the_top_on_the_structures_mesh": 0.0, "parting_Al1–Cl6_Å": 3.07, "bonded": "Al to 4 Al and 1 Ti; Cl to 2 Al; H to 1 Al"}, "after": {"eV_against_the_top_on_the_structures_mesh": -0.03, "parting_Al1–Cl6_Å": 3.49, "bonded": "Al to 4 Al and 1 Ti; Cl to 2 Al; H to 1 Al"}}, "at_the_top": {"bonds_to_the_slab_Å": {"Al1–Al(s)": [2.66, 2.87, 2.95, 3.16], "Al1–Ti(s)": [2.69], "Cl6–Al(s)": [2.32, 2.78], "H7–Al(s)": [1.74]}, "own_bonds_Å": {"Al1–C2": 1.97, "C2–H3": 1.1, "C2–H4": 1.1, "C2–H5": 1.1, "Al1–H7": 1.83}, "bader_charge_e": -1.26, "bader_charges_e": {"Al1": 1.13, "C2": -0.71, "H3": -0.01, "H4": 0.01, "H5": 0.01, "Cl6": -0.84, "H7": -0.86}, "work_function_eV": {"clean": 4.3, "with_it": 4.5}, "d_band_centre_of_the_bonded_atoms_when_clean_eV": 1.23, "largest_move_of_a_slab_atom_Å": 0.14, "wavenumbers_cm-1": "68i 28 61 94 100 134 196 207 232 495 615 631 647 1036 1165 1326 1394 1399 2928 3005 3017", "structure_Å": "Al1 0.00 0.00 1.38; C2 -0.86 -0.26 3.13; H3 -1.93 -0.46 3.00; H4 -0.41 -1.11 3.67; H5 -0.75 0.64 3.76; Cl6 2.18 -2.04 2.13; H7 1.22 1.32 1.73; Ti(s) -0.18 -0.22 -1.30; Al(s) -1.55 -2.36 -0.04; Al(s) 1.26 1.98 0.13; Al(s) 1.19 -2.35 0.05; Al(s) -1.54 1.96 -0.06; Al(s) 3.94 -2.35 0.00"}}, "notes": ["No barrier was sought between the gas and its adsorbed state."], "run_times": ["a search for a fragment's poses with the learned potential PET-MAD (91 atoms): 278 s on 16 vCPUs (AMD EPYC).", "a search for a step's saddles with the learned potential PET-MAD (91 atoms): 767 s on 16 vCPUs (Intel Xeon).", "rev-vdW-DF2 search for a saddle and its ends in our DFT code, with the learned potential PET-MAD choosing the steps (91 atoms): 417 s on 16 vCPUs (AMD EPYC).", "rev-vdW-DF2 relaxation of a slab in our DFT code (84 atoms): 22 s on 16 vCPUs (AMD EPYC).", "rev-vdW-DF2 single point on a slab in our DFT code, with a search for lower electronic states, 3 runs (84 to 91 atoms): 16 to 228 s each on 16 vCPUs (AMD EPYC).", "r²SCAN+rVV10 single point on a slab in our DFT code, with a search for lower electronic states, 2 runs (84 to 91 atoms): 87 to 157 s each on 16 vCPUs (AMD EPYC, Intel Xeon).", "optB88-vdW single point on a slab in our DFT code, with a search for lower electronic states, 2 runs (84 to 91 atoms): 23 to 106 s each on 16 vCPUs (AMD EPYC, Intel Xeon).", "RPBE single point on a slab in our DFT code, with a search for lower electronic states, 2 runs (84 to 91 atoms): 21 to 27 s each on 16 vCPUs (AMD EPYC).", "searches for saddles and their ends with a learned potential, and not DFT (91 atoms): 7 s on one shared H100.", "rev-vdW-DF2 force constants of an adsorbate by finite differences in our DFT code, 2 runs (91 atoms): 295 to 699 s each on 16 vCPUs (AMD EPYC, Intel Xeon)."]}